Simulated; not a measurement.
{"formula": "CaIn2O4", "space_group": "Fd-3m", "property": "Bader charges", "method": {"name": "r²SCAN, with Bader's analysis of the density", "program": "our DFT code", "known_error": "In our tests on over 100 crystals, our DFT code's and VASP's mean charges of an element differed by 0.01 e in the median, and by about 0.3 e at most, in perchlorates, where our DFT code's match a calculation with all the electrons."}, "notes": ["A Bader charge is not an oxidation state: in a salt it's usually smaller, and in an alloy it also counts how the atoms share the space.", "Our own script averages the atoms' charges, and gives any maximum of the density on a bond between two like atoms of a non-metal or metalloid to those atoms.", "The remaining notes are on the crystal's structure and ground state.", "The gap in r²SCAN is typically 20 to 30% too narrow, by our tests."], "caution": "The crystal's structure or ground state is in some doubt; see the notes after the results.", "structure": {"origin_choice": 2, "cell": {"a": 9.28}, "sites": [["Ca", "8a", 0.125, 0.125, 0.125], ["In", "16d", 0.5, 0.5, 0.5], ["O", "32e", 0.264, 0.264, 0.264]], "relaxed_in": "r²SCAN", "starting_structure": "a calculated one from the Materials Project"}, "values": {"mean_charges_e": {"Ca": 1.59, "In": 1.92, "O": -1.36}, "mean_basin_volumes_Å3": {"Ca": 13.8, "In": 12.0, "O": 15.5}}, "ground_state": {"method": "r²SCAN", "program": "our DFT code", "energy_above_hull_meV_per_atom": 16, "magnetic_order": "none"}, "notes_on_the_results": {"notes": ["The remaining notes are on the crystal's structure and ground state.", "The crystal lies 16 meV per atom above another structure of this formula, one built by analogy with a form of SrIn₂O₄, in space group Pnma."]}, "run_times": {"this_property": ["Our DFT code, r²SCAN single point with Bader charges (14 atoms, 6×6×6 k-mesh): 10 s on 4 vCPUs (AMD EPYC)."]}}